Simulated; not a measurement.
{"formula": "HfSi2", "space_group": "Cmcm", "property": "surface energy and work function", "of": {"face": "(0 0 1)", "termination": "half a plane of HfSi2, with HfSi2 at 1.82 Å beneath it as cut"}, "method": {"name": "r²SCAN on a slab", "program": "dft", "known_error": "In our r²SCAN tests, work functions were 0.2 eV too low on average and up to 0.7 (37 faces of 16 crystals), and five elements' mean surface energies within 21% of measurement; compounds' are untested."}, "notes": ["The surface stress is rough: in our test on one face of a metal, it went from 0.8 to 1.9 N/m with the mesh and the thickness.", "The cut leaves half of one plane on each side, and a face that ends in a whole plane can have very different values.", "The cut breaks 22.5 Hf–Si (2.69 to 2.79 Å), 11.2 Si–Si (2.39 to 2.58 Å) and 3.7 Hf–Hf (3.59 Å) bonds per nm², for the two new faces together.", "The slab is bare and stoichiometric. A learned potential (PET-OMat) chose its cut and starting positions, from which r²SCAN relaxed it. A reconstruction may have been missed, and no other thickness was tried.", "The values leave out spin–orbit coupling."], "values": {"surface_energy_J_per_m2": 1.57, "work_function_eV": 4.48, "tensile_surface_stress_averaged_over_directions_N_per_m": 1.7, "outer_atoms_move_out_from_slab_middle_A": {"Si": {"least": -0.11, "greatest": 0.12}, "Hf": -0.13}}, "measured": ["Measured on HfSi2 (Cmcm): work function 4.51 eV (298 K)."], "structure": {"cell": {"a": 3.652, "b": 14.605, "c": 3.643}, "sites": [["Hf", "4c", 0, 0.1058, 0.25], ["Si", "4c", 0, 0.4469, 0.25], ["Si", "4c", 0, 0.7498, 0.25]], "relaxed_in": "r²SCAN", "starting_structure": "a measured one from the Crystallography Open Database", "slab": {"atoms": 48, "thickness_A": 14.6, "surface_cell": {"a": 3.65, "b": 14.6, "gamma": 90.0}}}, "ground_state": {"method": "r²SCAN", "program": "dft", "energy_above_hull_meV_per_atom": 10, "magnetic_order": "none"}, "notes_on_the_results": {"notes": ["Another cut of this face gives 1.51 J/m²."]}, "run_times": {"this_property": ["The learned potential PET-OMat, screening and relaxations of candidate slabs, 3 runs (at most 112 atoms): from 29 s (1 face) to 83 s (13 faces) on 16 vCPUs, summing to 2.8 min.", "r²SCAN relaxation in a fixed cell, 4 runs (cell with vacuum): from 30 s (12 atoms, 100 k-points, 3 steps) to 15 min (48 atoms, 30 k-points, 7 steps) on 16 vCPUs, summing to 22 min.", "r²SCAN single point, 6 runs: from 16 s (6 atoms, 2,160 k-points) to 1.9 min (48 atoms, 60 k-points, cell with vacuum) on 16 vCPUs, summing to 5.4 min.", "r²SCAN single point, 2 runs: 22 s (6 atoms, 2,025 k-points) and 24 s (12 atoms, 225 k-points, cell with vacuum) on 4 vCPUs (AMD EPYC).", "Together these used 8.0 vCPU-hours.", "These runs were for 4 cuts of its faces together."]}}